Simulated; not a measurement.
{"formula": "CeHSe", "space_group": "P6_3/mmc", "property": "a calculation that gave no result", "of": {"calculation": "a slab", "settings": {"faces": 3, "most_electrons": 3000, "hybrid_electrons": 1200, "states": true, "thickness": 12, "hybrid": true}}, "method": {"name": "a slab, for the crystal as relaxed in r²SCAN", "program": "dft"}, "notes": ["The remaining notes are on the crystal's structure and ground state.", "r²SCAN leaves the 4f electron of trivalent Ce at the Fermi level, which can make an insulator a metal. A partly filled 4f shell has several states in r²SCAN, and a calculation can end in one that is up to 0.1 eV per atom above the lowest.", "Beside the open 4f shell of trivalent Ce, Eu or Yb, the gap in r²SCAN usually opens at the 4f levels, and was 4 to 8 times too narrow in our tests on five oxides.", "r²SCAN can choose the wrong magnetic order, or give one to a crystal that really has none."], "caution": "The crystal's structure or ground state is in some doubt; see the notes after the results.", "structure": {"cell": {"a": 4.06, "c": 8.002}, "sites": [["Ce", "2c", "1/3", "2/3", 0.25], ["H", "2d", "1/3", "2/3", 0.75], ["Se", "2a", 0, 0, 0]], "relaxed_in": "r²SCAN", "starting_structure": "a calculated one from the Materials Project"}, "ground_state": {"method": "r²SCAN", "program": "dft", "energy_above_hull_meV_per_atom": 0, "magnetic_order": "ferromagnetic", "kind_of_order_is_decided_in_this_method": false}, "notes_on_the_results": {"notes": ["It was stopped before it finished.", "The remaining notes are on the crystal's structure and ground state.", "The magnetic order is undecided, since the lowest states are too close to rank with confidence.", "The gap depends on the order: in r²SCAN and on the same k-points, another state, with opposed spins and no net moment, has a gap that is 0.22 eV wider.", "A distortion to a lower symmetry strains the crystal by up to 0.4% and shifts atoms by up to 0.02 Å, which is averaged out in the structure that is given."]}, "run_times": {"this_calculation": ["The learned potential PET-OMat, first guess at the structure, which DFT may not use (24 atoms): 10 s on 4 vCPUs (AMD EPYC).", "The learned potential PET-OMat, screening and relaxations of candidate slabs, 4 runs: from 42 s (at most 96 atoms, 1 face) to 6.7 min (at most 200 atoms, 5 faces) on 16 vCPUs, summing to 11 min.", "HSE06 single point with band energies (6 atoms, 75 k-points, bands at 2 k-points, spin-polarised): 1.7 min on 16 vCPUs (AMD EPYC).", "r²SCAN single point with band energies, 2 runs (6 atoms, bands at 1 k-point, spin-polarised): 23 s (75 k-points) and 43 s (180 k-points) on 4 vCPUs (AMD EPYC).", "r²SCAN single point with band energies (72 atoms, 49 k-points, bands at 16 k-points, spin-polarised, cell with vacuum): 54 min on 32 vCPUs (Intel Xeon).", "r²SCAN relaxation in a fixed cell (48 atoms, 9 k-points, spin-polarised, cell with vacuum, 3 steps): 7.7 min on 16 vCPUs (AMD EPYC).", "r²SCAN relaxation in a fixed cell, 5 runs (spin-polarised, cell with vacuum): from 48 min (72 atoms, 9 k-points, 3 steps) to 3.5 h (72 atoms, 12 k-points, 3 steps) on 32 vCPUs, summing to 10 h.", "r²SCAN relaxation in a fixed cell, with its SCF unconverged, 5 runs (spin-polarised, cell with vacuum): from 8.6 min (48 atoms, 9 k-points) to 91 min (72 atoms, 25 k-points) on 16 vCPUs (AMD EPYC), summing to 2.8 h.", "r²SCAN single point, 6 runs (spin-polarised): from 86 s (24 atoms, 80 k-points) to 17 min (48 atoms, 9 k-points, cell with vacuum) on 16 vCPUs (AMD EPYC), summing to 36 min.", "r²SCAN single point, 4 runs (spin-polarised, cell with vacuum): from 31 min (48 atoms, 12 k-points) to 5.6 h (72 atoms, 16 k-points) on 32 vCPUs, summing to 8.8 h.", "r²SCAN single point, with its SCF unconverged, 3 runs (spin-polarised, cell with vacuum): from 11 min (48 atoms, 12 k-points) to 48 min (72 atoms, 16 k-points) on 16 vCPUs (AMD EPYC), summing to 72 min.", "r²SCAN single point, with its SCF unconverged (72 atoms, 49 k-points, spin-polarised, cell with vacuum): 81 min on 32 vCPUs (AMD EPYC).", "r²SCAN single point, out of memory (72 atoms, 49 k-points, spin-polarised, cell with vacuum): 2 s on 32 vCPUs (Intel Xeon).", "r²SCAN single point with band energies, with its SCF unconverged (72 atoms, 49 k-points, bands at 16 k-points, spin-polarised, cell with vacuum): 62 min on 32 vCPUs (AMD EPYC).", "r²SCAN single point with band energies, with its SCF unconverged (72 atoms, 16 k-points, bands at 16 k-points, spin-polarised, cell with vacuum): 36 min on 16 vCPUs (AMD EPYC).", "r²SCAN single point with band energies, out of memory, 2 runs (72 atoms, bands at 16 k-points, spin-polarised, cell with vacuum): 6 s (49 k-points) and 7 s (16 k-points) on 32 vCPUs (AMD EPYC).", "HSE06 single point, with its SCF unconverged, 2 runs (48 atoms, 9 k-points, spin-polarised, cell with vacuum): 27 to 33 min each on 32 vCPUs (Intel Xeon).", "Together these used 837 vCPU-hours."]}}